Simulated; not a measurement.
{"formula": "ZrNBr", "space_group": "R-3m", "property": "orbital make-up of the electronic states", "method": {"name": "r²SCAN+rVV10, with Löwdin's projections of the states", "program": "our DFT code", "known_error": "In our tests on 61 crystals, our DFT code and VASP agreed within 0.05 eV on a centre and 1 point on a share nine times in ten, but another choice of orbitals often changes a share by 10 to 60% of itself, and typically moves a centre by 0.1 eV, or by 0.3 for an early metal's d and 0.7 for a metal's p."}, "notes": ["Our DFT code projects the states on free atoms' orbitals, made orthogonal by Löwdin's method, and our own script averages over energy, so counts and shares are approximate.", "A shell's centre is the mean energy of the middle 80% of its filled states, over all its element's atoms, and its marks are the means around their 10% and 90% points. Its count includes its share of the bonds, so a formally empty shell has one too.", "What a shell has below the lowest energy that is counted, as in the 2s bands of N, O and F, is left out, so its count can be short.", "Energies are from the valence-band top, and states are counted down to −12 eV. A shell may have gaps between its marks, so its centre is a mean and needn't be a level. Weight in a distant band can pull a mark far out, and the centre too.", "The shares of the highest filled and the lowest empty state are means over any states that are degenerate with them. Those within 0.3 eV can differ, since a flatter band nearby can outweigh that state.", "The rest of the states lies in shells that aren't named, such as most elements' outer s, or in no orbital, as between the atoms. Most metals' empty p shells aren't projected on, so their neighbours' counts and shares take in part of that weight.", "These states are calculated without spin–orbit coupling, which would split Br 4p.", "The remaining notes are on the crystal's structure and ground state.", "The gap in r²SCAN+rVV10 is typically 20 to 30% too narrow, by our tests."], "structure": {"cell": {"a": 3.641, "c": 29.342}, "sites": [["Zr", "6c", 0, 0, 0.1224], ["N", "6c", 0, 0, 0.1961], ["Br", "6c", 0, 0, 0.3884]], "relaxed_in": "r²SCAN+rVV10", "starting_structure": "a calculated one from the Materials Project"}, "values": {"filled_shells": {"Zr 4d": {"electrons_per_atom": 2.1, "centre_eV": -3.29, "lower_mark_eV": -4.6, "upper_mark_eV": -1.5}, "N 2p": {"electrons_per_atom": 4.1, "centre_eV": -2.75, "lower_mark_eV": -4.5, "upper_mark_eV": -0.9}, "Br 4p": {"electrons_per_atom": 5.3, "centre_eV": -2.61, "lower_mark_eV": -4.2, "upper_mark_eV": -1.2}}, "shares_within_0.3_eV_of_the_valence_band_top_percent": {"N 2p": 60, "Br 4p": 31, "Zr 4d": 6, "the rest": 3}, "shares_within_0.3_eV_of_the_conduction_band_bottom_percent": {"Zr 4d": 83, "N 2p": 9, "Br 4p": 6, "the rest": 2}, "shares_of_the_highest_filled_state_percent": {"N 2p": 67, "Br 4p": 27, "Zr 4d": 3, "the rest": 3}, "shares_of_the_lowest_empty_state_percent": {"Zr 4d": 83, "N 2p": 8, "Br 4p": 7, "the rest": 1}}, "ground_state": {"method": "r²SCAN+rVV10", "program": "our DFT code", "energy_above_hull_meV_per_atom": 0, "magnetic_order": "none"}, "run_times": {"this_property": ["Our DFT code, r²SCAN+rVV10 single point with density of states (6 atoms, 8×8×8 k-mesh, 18×18×18 k-mesh for the density of states): 12 s on 16 vCPUs (AMD EPYC)."]}}